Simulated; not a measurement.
{"formula": "YCu3O4", "space_group": "Pm-3n", "property": "electric field gradients and quadrupole couplings", "method": {"name": "r²SCAN+U (U = 3 eV on Cu)", "program": "dft", "known_error": "In our tests on 74 crystals, none a known magnet or with a U, 83 quadrupole couplings lay typically 10% from the measured ones, but small ones can be far off, and in four salts with nearly degenerate d orbitals Fe's Mössbauer splittings were mostly 1.6 to 3 times too large."}, "notes": ["The gradients are for atoms at rest. Vzz is the tensor's principal value of largest size. A coupling is the size of eQVzz/h, for the isotope's tabulated quadrupole moment Q (Stone, IAEA, INDC(NDS)-0833, 2021).", "The gradients are those of the magnetic state, whose order, uneven filling of the orbitals or slight distortion can give a site a gradient or an asymmetry that the structure's symmetry forbids. Where it makes a site's atoms differ, the largest is given. An NQR line leaves out the hyperfine field of that order, which would split it.", "The remaining notes are on the crystal's structure and ground state.", "r²SCAN+U can choose the wrong magnetic order, or give one to a crystal that really has none."], "caution": "Some of these results are doubtful; see the notes after them.", "structure": {"cell": {"a": 5.611}, "sites": [["Y", "2a", 0, 0, 0], ["Cu", "6c", 0.25, 0, 0.5], ["O", "8e", 0.25, 0.25, 0.25]], "relaxed_in": "r²SCAN+U (U = 3 eV on Cu)", "starting_structure": "a calculated one from the Alexandria database"}, "values": {"sites": {"Y": {"Vzz_1e21_V_per_m2": 0.0}, "Cu": {"Vzz_1e21_V_per_m2": 5.21, "asymmetry": 0.0, "Vzz_axis": "along ⟨100⟩", "isotope": "63Cu", "quadrupole_coupling_size_MHz": 27.7, "highest_NQR_line_MHz": 13.8}, "O": {"Vzz_1e21_V_per_m2": -5.26, "asymmetry": 0.0, "isotope": "17O", "quadrupole_coupling_size_MHz": 3.26, "highest_NQR_line_MHz": 0.977}}}, "ground_state": {"method": "r²SCAN+U", "program": "dft", "energy_above_hull_meV_per_atom": 89, "magnetic_order": "ferromagnetic", "kind_of_order_is_decided_in_this_method": false}, "notes_on_the_results": {"notes": ["Among the atoms of Cu, Vzz lies along 3 different directions.", "By Löwdin's projections, Cu's d orbitals hold 9.51 electrons, and dxy + dx²−y² − (dxz + dyz)/2 − dz² is −0.31, with z along the axis of Vzz. These counts move charge from anions to cations, so they compare only between sites with like neighbours, and to about 0.03 electron. A positive imbalance makes Vzz more positive, but uneven p orbitals, which aren't counted, often outweigh it.", "At O, a coarser mesh of k-points may change the gradient by up to a quarter, or by 0.04 × 10²¹ V/m² where it is small.", "The remaining notes are on the crystal's structure and ground state.", "The magnetic order is undecided, since the lowest states are too close to rank with confidence.", "The electrons with a U may settle in several states, and this is the lowest that a search found in this cell.", "The crystal comes out as a metal with its U, which suits insulators: a U favours moments, and an order of charges or orbitals that would open a gap can be missed."]}, "run_times": {"this_property": ["r²SCAN+U single point with electric field gradients (16 atoms, 1,024 k-points, spin-polarised): 27 s on 16 vCPUs (AMD EPYC).", "r²SCAN+U single point with electric field gradients (16 atoms, 500 k-points, spin-polarised): 48 s on 4 vCPUs (AMD EPYC).", "r²SCAN+U single point (16 atoms, 500 k-points, spin-polarised): 51 s on 4 vCPUs (AMD EPYC).", "Together these used 14 vCPU-minutes."]}}